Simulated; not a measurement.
{"formula": "Mg4Ag3Au2", "space_group": "C2/m", "property": "orbital make-up of the electronic states", "method": {"name": "r²SCAN, with Löwdin's projections of the states", "program": "our DFT code", "known_error": "In our tests on 61 crystals, our DFT code and VASP agreed within 0.05 eV on a centre and 1 point on a share nine times in ten, but another choice of orbitals often changes a share by 10 to 60% of itself, and typically moves a centre by 0.1 eV, or by 0.3 for an early metal's d and 0.7 for a metal's p."}, "notes": ["Our DFT code projects the states on free atoms' orbitals, made orthogonal by Löwdin's method, and our own script averages over energy, so counts and shares are approximate.", "A shell's centre is the mean energy of the middle 80% of its filled states, over all its element's atoms, and its marks are the means around their 10% and 90% points. Its count includes its share of the bonds, so a formally empty shell has one too.", "Energies are from the Fermi level, and states are counted down to −12 eV. A shell may have gaps between its marks, so its centre is a mean and needn't be a level. Weight in a distant band can pull a mark far out, and the centre too.", "Densities of states are of both spins, and are converged to about 5%, except beside narrow peaks and in dips. Those at the Fermi level are averaged over about 0.1 eV, so beside a steep edge they take in its tail.", "These states are calculated without spin–orbit coupling, which would split Au 5d."], "caution": "Some of these results are doubtful; see the notes after them.", "structure": {"cell": {"a": 8.045, "b": 4.577, "c": 8.67, "beta": 91.29}, "sites": [["Mg", "4i", 0.0022, 0, 0.3253], ["Mg", "4i", 0.3341, 0, 0.1129], ["Ag", "2a", 0, 0, 0], ["Ag", "4i", 0.334, 0, 0.4517], ["Au", "4i", 0.3316, 0, 0.7883]], "relaxed_in": "r²SCAN", "starting_structure": "a calculated one from the Alexandria database"}, "values": {"filled_shells": {"Ag 4d": {"electrons_per_atom": 9.9, "centre_eV": -5.2, "lower_mark_eV": -6.1, "upper_mark_eV": -4.0}, "Au 5d": {"electrons_per_atom": 9.8, "centre_eV": -5.01, "lower_mark_eV": -6.0, "upper_mark_eV": -4.0}}, "states_at_the_fermi_level_per_eV_per_atom": 0.27, "mean_states_per_eV_per_atom_in_ranges_from_the_fermi_level": {"−1.5 to 0 eV": 0.29, "−0.3 to 0 eV": 0.28, "0 to 0.3 eV": 0.28, "0 to 1.5 eV": 0.25}, "shares_at_the_fermi_level_percent": {"Ag 4d": 3, "Au 5d": 3, "the rest": 93}, "states_at_the_fermi_level_per_eV_per_atom_of_its_element": {"Ag 4d": 0.029, "Au 5d": 0.043}}, "ground_state": {"method": "r²SCAN", "program": "our DFT code", "energy_above_hull_meV_per_atom": 29, "magnetic_order": "none"}, "notes_on_the_results": {"notes": ["Within 1.5 eV of the Fermi level the density of states, per eV and atom and averaged over about 0.1 eV, is highest (0.32) at −0.80 eV. Within 1.5 eV of the Fermi level it is lowest (0.23) at +0.50 eV.", "The rest of the states lies in shells that aren't named, such as most elements' outer s, or in no orbital, as between the atoms. At the Fermi level it is so large that the named shells are a poor description. Most metals' empty p shells aren't projected on, so their neighbours' counts and shares take in part of that weight."]}, "run_times": {"this_property": ["Our DFT code, r²SCAN single point with density of states (9 atoms, 324 k-points, 2,312-point k-mesh for the density of states): 33 s on 16 vCPUs (AMD EPYC)."]}}